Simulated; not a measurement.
{"formula": "BaMn2Ru4O11", "space_group": "C2/c", "property": "electric field gradients and quadrupole couplings", "method": {"name": "r²SCAN+U (U = 1.7 eV on Mn)", "program": "dft", "known_error": "In our tests on 74 crystals, none a known magnet or with a U, 83 quadrupole couplings lay typically 10% from the measured ones, but small ones can be far off, and in four salts with nearly degenerate d orbitals Fe's Mössbauer splittings were mostly 1.6 to 3 times too large."}, "notes": ["The gradients are for atoms at rest. Vzz is the tensor's principal value of largest size. A coupling is the size of eQVzz/h, for the isotope's tabulated quadrupole moment Q (Stone, IAEA, INDC(NDS)-0833, 2021). A site's number counts its element's sites in the structure's order.", "The gradients are those of the magnetic state, whose order, uneven filling of the orbitals or slight distortion can give a site a gradient or an asymmetry that the structure's symmetry forbids. Where it makes a site's atoms differ, the largest is given. An NQR line leaves out the hyperfine field of that order, which would split it.", "The remaining notes are on the crystal's structure and ground state.", "r²SCAN+U can choose the wrong magnetic order, or give one to a crystal that really has none."], "caution": "Some of these results are doubtful; see the notes after them.", "structure": {"cell": {"a": 5.977, "b": 10.226, "c": 13.542, "beta": 89.6}, "sites": [["Ba", "4e", 0, 0.8341, 0.25], ["Mn", "4c", 0.25, 0.25, 0], ["Mn", "4e", 0, 0.1671, 0.25], ["Ru", "4a", 0, 0, 0], ["Ru", "4d", 0.25, 0.25, 0.5], ["Ru", "8f", 0.0027, 0.4981, 0.6488], ["O", "4e", 0, 0.3569, 0.25], ["O", "8f", 0.0006, 0.3288, 0.5813], ["O", "8f", -0.0024, 0.1688, 0.4192], ["O", "8f", 0.2159, 0.4252, 0.7511], ["O", "8f", 0.2444, 0.0835, 0.9189], ["O", "8f", 0.2542, 0.4158, 0.4198]], "relaxed_in": "r²SCAN+U (U = 1.7 eV on Mn)", "starting_structure": "a calculated one from the Materials Project"}, "values": {"sites": {"Ba": {"Vzz_1e21_V_per_m2": -7.45, "asymmetry": 0.12, "isotope": "137Ba", "quadrupole_coupling_size_MHz": 42.5, "highest_NQR_line_MHz": 21.3}, "Mn1": {"Vzz_1e21_V_per_m2": 2.31, "asymmetry": 0.26, "Vzz_axis": "at 16° to its shortest bond (to O)", "isotope": "55Mn", "quadrupole_coupling_size_MHz": 18.5, "highest_NQR_line_MHz": 5.47}, "Mn2": {"Vzz_1e21_V_per_m2": 7.21, "asymmetry": 0.07, "Vzz_axis": "along c", "isotope": "55Mn", "quadrupole_coupling_size_MHz": 57.6, "highest_NQR_line_MHz": 17.2}, "Ru1": {"Vzz_1e21_V_per_m2": -7.41, "asymmetry": 0.87, "isotope": "101Ru", "quadrupole_coupling_size_MHz": 82.4, "highest_NQR_line_MHz": 22.3}, "Ru2": {"Vzz_1e21_V_per_m2": 8.02, "asymmetry": 0.99, "isotope": "101Ru", "quadrupole_coupling_size_MHz": 89.2, "highest_NQR_line_MHz": 23.7}, "Ru3": {"Vzz_1e21_V_per_m2": -3.84, "asymmetry": 0.55, "isotope": "101Ru", "quadrupole_coupling_size_MHz": 42.7, "highest_NQR_line_MHz": 12.2}, "O1": {"Vzz_1e21_V_per_m2": -6.11, "asymmetry": 0.48, "isotope": "17O", "quadrupole_coupling_size_MHz": 3.78, "highest_NQR_line_MHz": 1.09}, "O2": {"Vzz_1e21_V_per_m2": -6.26, "asymmetry": 0.77, "isotope": "17O", "quadrupole_coupling_size_MHz": 3.87, "highest_NQR_line_MHz": 1.06}, "O3": {"Vzz_1e21_V_per_m2": -1.04, "asymmetry": 0.66, "isotope": "17O", "quadrupole_coupling_size_MHz": 0.644, "highest_NQR_line_MHz": 0.18}, "O4": {"Vzz_1e21_V_per_m2": -6.48, "asymmetry": 0.35, "isotope": "17O", "quadrupole_coupling_size_MHz": 4.01, "highest_NQR_line_MHz": 1.17}, "O5": {"Vzz_1e21_V_per_m2": -6.3, "asymmetry": 0.76, "isotope": "17O", "quadrupole_coupling_size_MHz": 3.9, "highest_NQR_line_MHz": 1.07}, "O6": {"Vzz_1e21_V_per_m2": -7.28, "asymmetry": 0.48, "isotope": "17O", "quadrupole_coupling_size_MHz": 4.51, "highest_NQR_line_MHz": 1.3}}}, "ground_state": {"method": "r²SCAN+U", "program": "dft", "energy_above_hull_meV_per_atom": 4, "magnetic_order": "ferrimagnetic", "kind_of_order_is_decided_in_this_method": false}, "notes_on_the_results": {"notes": ["By Löwdin's projections, Mn1's d orbitals hold 5.08 electrons, and dxy + dx²−y² − (dxz + dyz)/2 − dz² is +0.10, with z along the axis of Vzz; Mn2's d orbitals hold 5.20 electrons, and dxy + dx²−y² − (dxz + dyz)/2 − dz² is +0.05, with z along the axis of Vzz. These counts move charge from anions to cations, so they compare only between sites with like neighbours, and to about 0.03 electron. A positive imbalance makes Vzz more positive, but uneven p orbitals, which aren't counted, often outweigh it.", "At Ba, Ru1, Ru2, Ru3, O1, O2, O3, O4, O5 and O6, a coarser mesh of k-points may change the gradient by up to a quarter, or by 0.04 × 10²¹ V/m² where it is small.", "Where the asymmetry is near 1, Vzz's sign and axis say little.", "The remaining notes are on the crystal's structure and ground state.", "The electrons with a U may settle in several states, and this is the lowest that a search found in this cell.", "The crystal comes out as a metal with its U, which suits insulators: a U favours moments, and an order of charges or orbitals that would open a gap can be missed.", "The ground state leaves out spin–orbit coupling, which is strong on Ru, and can change or remove the moments, and with them the order and any gap."]}, "run_times": {"this_property": ["r²SCAN+U single point with electric field gradients, 2 runs (36 atoms, spin-polarised): 1.8 min (120 k-points) and 2.6 min (252 k-points) on 16 vCPUs (AMD EPYC).", "r²SCAN+U single point (36 atoms, 252 k-points, spin-polarised): 3.3 min on 16 vCPUs (AMD EPYC).", "Together these used 2.0 vCPU-hours."]}}